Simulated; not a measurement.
{"formula": "YNiGa3", "space_group": "I-4m2", "property": "optical response and colour of a metal", "method": {"name": "r²SCAN", "program": "dft", "known_error": "In our tests on 21 metals, its reflectance near 633 nm missed the measured one by 4 percentage points in the median, but by 19 to 28 in copper, TiN and AuAl₂, and in an earlier test by 38 in VN."}, "notes": ["The spectrum is that of independent particles, without local fields or spin–orbit coupling. The free electrons' damping isn't calculated, but taken as 0.1 eV. The transitions between bands are smeared by 0.1 eV, and their lifetimes, which would smooth peaks and dips, are left out.", "A reflectance is a flat surface's at normal incidence, and the colour is that of its mirror reflection in daylight. They and ε are means over polarisations. The film is free-standing and has that mean ε, and the sunlight is AM1.5G. The sphere is far smaller than the wavelength, and a value for a range is a mean over photon energy. The dip is the lowest clear local minimum from 390 to 750 nm, and its place is only rough.", "The lowest plasmon is taken as the first energy at which ε₁ rises through zero with an ε₂ under 2, or under 5 if that zero is sharp. The strongest peak of energy loss can lie far higher. Over 8 eV ε₁ often grazes zero, so the plasmon can be many eV wide, and another zero could have counted. Its energy hasn't been tested against measurement."], "caution": "The crystal's structure or ground state is in some doubt; see the notes after the results.", "values": {"unscreened_plasma_energy_of_free_electrons_eV": 4.89, "least_unscreened_plasma_energy_over_polarisations_eV": 4.69, "polarisation_of_plasmon_and_onset": "along c", "lowest_plasmon_eV": 14.7, "interband_onset_eV": null, "reflectance_percent": {"450 nm": 48, "550 nm": 47, "633 nm": 45, "650 nm": 45}, "permittivity_at_633_nm": {"ε1": 4.4, "ε2": 15}, "dip_in_reflectance": {"wavelength_nm": 630, "reflectance_percent": 45}, "interband_ε2": {"0.5 eV": 39, "0.75 eV": 30, "1 eV": 24, "1.25 eV": 18, "1.5 eV": 18, "2 eV": 15, "3 eV": 16, "5 eV": 12}, "colour_CIELAB": {"L*": 74, "a*": -1, "b*": -2, "C*": 2}, "sunlight_absorbed_by_an_opaque_piece_percent": 45, "daylight_through_a_10_nm_film_percent": 27, "width_of_hyperbolic_range_eV": 0.0, "absorption_of_a_small_sphere_in_water_um2_per_um3": {"400 to 700 nm": 14, "700 to 1350 nm": 7.2}, "mean_interband_ε2_from_800_to_2500_nm": 25}, "structure": {"cell": {"a": 4.02, "c": 10.553}, "sites": [["Y", "2a", 0, 0, 0], ["Ni", "2c", 0, 0.5, 0.25], ["Ga", "2d", 0, 0.5, 0.75], ["Ga", "4e", 0, 0, 0.3839]], "relaxed_in": "r²SCAN", "starting_structure": "a guess, made by putting other elements into a known structure and scaling its cell"}, "ground_state": {"method": "r²SCAN", "program": "dft", "energy_above_hull_meV_per_atom": 68, "magnetic_order": "none"}, "notes_on_the_results": {"notes": ["The free electrons' plasma energy is 4.89 eV (4.7 across c and 5.3 along c). The plasmon is given for light polarised along c, where the crystal conducts best. That polarisation's ε₁ first rises through zero at 1.34 eV, but with an ε₂ of 11 that is too damped to count as a plasmon. The lowest zero that is sharp, or has little loss, is the plasmon at 14.70 eV.", "For light polarised along c, the ε₂ of the transitions between bands is already over 1 at 0.3 eV, the lowest energy that is looked at, so no onset is given. A clear window, in which it stays under 1 just above the plasmon, is looked for only where the plasmon lies under 5 eV.", "At 633 nm, depending on the polarisation, it reflects 44% across c and 47% along c, a contrast of 4 points by the unrounded values.", "The absorption of a small sphere of it in water has no strong, clear peak between 0.5 and 5 eV, but rises to 44 μm² per μm³ by 5 eV. The sphere's plasmon needs ε₁ near −3.5 and a small ε₂.", "From 1.35 eV to 1.82 eV, ε₁ is negative for one polarisation and positive for another, and that is the widest of several such stretches. But to count as hyperbolic it has to be larger in size than ε₂ in both, and no such range is 0.05 eV wide. Within that stretch it comes nearest at 1.64 eV, where ε is −3.7 + 18i across c and 5.7 + 15i along c.", "The remaining notes are on the crystal's structure and ground state.", "Another structure of this formula, one built by analogy with a form of YNiAl₃, in space group Pnma, lies 53 meV per atom below the crystal."]}, "run_times": {"this_property": ["r²SCAN single point with independent-particle optics (5 atoms, 800 k-points, 400-point k-mesh for the optics, 71 bands, k·p interpolation between the k-points): 40 s on 4 vCPUs (AMD EPYC)."]}}